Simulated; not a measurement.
{"formula": "Mn2RhO6", "space_group": "P-31m", "property": "Bader charges", "method": {"name": "r²SCAN+U+rVV10 (U = 1.7 eV on Mn), with Bader's analysis of the density", "program": "our DFT code", "known_error": "In our tests on over 100 crystals, our DFT code's and VASP's mean charges of an element differed by 0.01 e in the median, and by about 0.3 e at most, in perchlorates, where our DFT code's match a calculation with all the electrons."}, "notes": ["A Bader charge is not an oxidation state: in a salt it's usually smaller, and in an alloy it also counts how the atoms share the space.", "Our own script averages the atoms' charges, and gives any maximum of the density on a bond between two like atoms of a non-metal or metalloid to those atoms.", "The remaining notes are on the crystal's structure and ground state.", "r²SCAN+U+rVV10 can choose the wrong magnetic order, or give one to a crystal that really has none."], "caution": "The crystal's structure or ground state is in some doubt; see the notes after the results.", "structure": {"cell": {"a": 5.052, "c": 4.369}, "sites": [["Mn", "2c", "1/3", "2/3", 0], ["Rh", "1a", 0, 0, 0], ["O", "6k", 0.3449, 0, 0.2191]], "relaxed_in": "r²SCAN+U+rVV10 (U = 1.7 eV on Mn)", "starting_structure": "a calculated one from the Alexandria database"}, "values": {"mean_charges_e": {"Mn": 1.99, "Rh": 1.63, "O": -0.93}, "mean_basin_volumes_Å3": {"Mn": 6.9, "Rh": 11.2, "O": 11.9}}, "ground_state": {"method": "r²SCAN+U+rVV10", "program": "our DFT code", "energy_above_hull_meV_per_atom": 161, "magnetic_order": "ferrimagnetic"}, "notes_on_the_results": {"notes": ["The remaining notes are on the crystal's structure and ground state.", "The crystal has moments on Rh, which has no U, and in our tests on such compounds so narrow a gap in r²SCAN+U+rVV10 was typically a seventh of HSE06's.", "The ground state leaves out spin–orbit coupling, which is strong on Rh, and can change or remove the moments, and with them the order and any gap."]}, "run_times": {"this_property": ["Our DFT code, r²SCAN+U+rVV10 single point with Bader charges (9 atoms, 1,100 k-points, spin-polarised): 23 s on 16 vCPUs (AMD EPYC)."]}}